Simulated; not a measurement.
{"formula": "Rb2LiRuF6", "space_group": "Fm-3m", "property": "Bader charges", "method": {"name": "r²SCAN, with Bader's analysis of the density", "program": "our DFT code", "known_error": "In our tests on over 100 crystals, our DFT code's and VASP's mean charges of an element differed by 0.01 e in the median, and by about 0.3 e at most, in perchlorates, where our DFT code's match a calculation with all the electrons."}, "notes": ["A Bader charge is not an oxidation state: in a salt it's usually smaller, and in an alloy it also counts how the atoms share the space.", "Our own script averages the atoms' charges, and gives any maximum of the density on a bond between two like atoms of a non-metal or metalloid to those atoms.", "The remaining notes are on the crystal's structure and ground state.", "r²SCAN can choose the wrong magnetic order, or give one to a crystal that really has none."], "caution": "The crystal's structure or ground state is in some doubt; see the notes after the results.", "structure": {"cell": {"a": 8.242}, "sites": [["Rb", "8c", 0.25, 0.25, 0.25], ["Li", "4a", 0, 0, 0], ["Ru", "4b", 0.5, 0.5, 0.5], ["F", "24e", 0.2556, 0, 0]], "relaxed_in": "r²SCAN", "starting_structure": "a calculated one from the Materials Project"}, "values": {"mean_charges_e": {"Rb": 0.91, "Li": 0.93, "Ru": 1.77, "F": -0.75}, "mean_basin_volumes_Å3": {"Rb": 21.7, "Li": 3.3, "Ru": 11.8, "F": 13.6}}, "ground_state": {"method": "r²SCAN", "program": "our DFT code", "energy_above_hull_meV_per_atom": 13, "magnetic_order": "antiferromagnetic", "kind_of_order_is_decided_in_this_method": false}, "notes_on_the_results": {"notes": ["The remaining notes are on the crystal's structure and ground state.", "The magnetic order is undecided, since the lowest states are too close to rank with confidence.", "A distortion to a lower symmetry strains the crystal by up to 0.7% and shifts atoms by up to 0.03 Å, which is averaged out in the structure that is given.", "Without a U, the gap in r²SCAN of a compound with moments on an open d shell can be several times too narrow.", "The ground state leaves out spin–orbit coupling, which is strong on Ru, and can change or remove the moments, and with them the order and any gap."]}, "run_times": {"this_property": ["Our DFT code, r²SCAN single point with Bader charges (20 atoms, 150 k-points, spin-polarised): 30 s on 16 vCPUs (Intel Xeon)."]}}